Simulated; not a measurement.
{"material": "NbC on AlN(10-10)", "family": "contacts to nitride semiconductors", "design": {"semiconductor": "AlN", "face": "(10-10)", "contact": "NbC"}, "name": "NbC on AlN(10-10)", "semiconductor": "AlN", "semiconductor_face": "(10-10)", "contact": "NbC", "contact_structure": "rock salt", "contact_space_group": "Fm-3m", "spin": "none, so any magnetic order is left out", "terminating_element": null, "segregated_element": null, "method": "Periodic cells of alternating semiconductor and contact, each with two interfaces and its own orientation of the contact, which takes the strain. The learned potential PET-MAD chose each cell's endings and arrangement. Our DFT code then relaxed all but the semiconductor's middle in r²SCAN (PAW, 480 eV). A barrier joins r²SCAN's Fermi level to the bulk's HSE06 band edges through the electrostatic potential in that middle, with spin–orbit coupling in the valence edge. It and the interface energy are means of the cell's two interfaces. The interface energy is against the bulk semiconductor and the strained contact, whose strain energy is the learned potential's, at the chemical potentials given, which are in the middle of any range that is left free, and against the pure element for any added atoms. That with no reservoir has each cell at the potentials that favour it least, of those that the two crystals allow. A relaxation has settled once its forces are under 0.12 eV/Å and the next step promises under 0.03 eV, or once they are under 0.35 eV/Å and two steps have gained under 0.03 eV.", "check_against_measurements": {"summary": "This method failed its comparison with measurements on such contacts. Against published electron barriers of 13 contacts on GaN and AlN, it was 1.16 eV off (root mean square), though studies of n-type and p-type layers differ by more than that among themselves. Within one study, the difference between two contacts was 1.00 eV off, which is worse than the 0.42 eV of predicting none. AlGaN₂, BN, most compounds and interface energies are unchecked. That comparison came before the search was made to favour stoichiometric faces, and a rerun of most of its cases was still worse than predicting none. The calculated gaps of GaN and AlN are 3.15 and 5.61 eV, against a measured 3.43 (Liu et al., MRS Proceedings) and 6.02 (Physical Review B 82, 075208, 2010). So these values are this method's, and aren't known to be a real contact's.", "properties": {}}, "notes": ["every interface is clean and at 0 K; the search lets the outer 3 to 4 Å of each crystal mix, which for a reactive metal can take up most or all of the contact, as that may be only 11 Å thick", "the search is short and can miss the lowest arrangement, and the barriers have no image lowering or band bending", "the k-mesh is shifted to leave out the zone's centre, so states at a band's very edge aren't sampled; a negative barrier means that the Fermi level lies in the band, and its size is rough", "VASP supplied the band edges' small steps from the k-mesh to the true extrema, and the spin–orbit shift", "in choosing the cells, any more or less N than a stoichiometric face has was priced at whichever end of the semiconductor's range of chemical potentials favours it least"], "electron_barrier_eV": 2.62, "hole_barrier_eV": 2.99, "hse06_band_gap_eV": 5.61, "interface_energy_J_per_m2": 2.4, "interface_energy_with_no_reservoir_J_per_m2": 2.67, "values_are": "means over the cells", "cells_without_a_result": 0, "barrier_standard_error_eV": 0.19, "barrier_standard_error_is": "from the 0.27 eV by which such a contact's cells usually scatter", "chemical_potentials_against_the_elements_eV": {"Al": -1.63, "N": -1.63, "Nb": -0.69, "C": -0.69}, "cells": [{"contact_face": "(100)", "contact_strains_percent": [4.6, -2.0], "area_angstrom2": 61.8, "formula": "C34Al72N72Nb36", "electron_barrier_eV": 2.8, "hole_barrier_eV": 2.81, "interface_energy_J_per_m2": 2.7, "k_mesh": [4, 4, 1], "largest_force_eV_per_angstrom": 0.039, "relaxation_settled": true, "thickest_mixed_layer_angstrom": 0.0, "contact_atoms": 70, "contact_atoms_over_3.6_angstrom_from_the_semiconductors": 48, "structure_from_the_learned_potential": {"lattice_angstrom": [[6.212, 0.0, 0.0], [0.0, 9.947, 0.0], [-0.018, 4.133, 38.254]], "species": ["C", "C", "Nb", "Nb", "C", "C", "Nb", "Nb", "Nb", "C", "C", "Nb", "Nb", "Nb", "C", "C", "Nb", "Nb", "C", "C", "Nb", "Nb", "C", "N", "N", "N", "N", "Al", "Al", "Al", "Al", "Al", "Al", "N", "N", "N", "Al", "Al", "N", "N", "N", "Al", "N", "Al", "Al", "N", "Al", "N", "N", "Al", "Al", "N", "N", "Al", "Al", "Al", "N", "Al", "N", "Al", "N", "Al", "N", "Al", "N", "Al", "N", "Al", "N", "Al", "N", "Al", "N", "Al", "N", "Al", "N", "Al", "N", "Al", "N", "Al", "N", "Al", "N", "Al", "N", "Al", "N", "Al", "N", "Al", "N", "Al", "N", "Al", "N", "Al", "N", "Al", "N", "Al", "N", "Al", "N", "Al", "N", "Al", "N", "Al", "N", "Al", "N", "Al", "N", "Al", "N", "Al", "N", "Al", "N", "Al", "N", "Al", "N", "Al", "N", "Al", "N", "Al", "N", "Al", "N", "Al", "N", "Al", "Al", "N", "N", "Al", "Al", "N", "N", "Al", "N", "Al", "Al", "N", "Al", "N", "N", "N", "Al", "Al", "N", "N", "N", "Al", "Al", "Al", "Al", "Al", "Al", "N", "N", "N", "N", "C", "Nb", "Nb", "C", "C", "Nb", "Nb", "C", "C", "Nb", "Nb", "Nb", "C", "C", "Nb", "Nb", "Nb", "C", "C", "Nb", "Nb", "C", "C", "Nb", "Nb", "Nb", "Nb", "Nb", "Nb", "C", "C", "C", "C", "C", "C", "Nb", "Nb", "Nb", "Nb", "Nb", "Nb", "C", "C", "C", "C", "C", "C"], "cartesian_positions_angstrom": [[3.108, 5.524, -15.851], [0.019, 5.525, -15.854], [4.669, 7.294, -15.888], [1.561, 7.31, -15.87], [6.218, 8.871, -15.744], [3.115, 8.871, -15.735], [4.667, 3.769, -15.813], [1.561, 0.554, -15.799], [1.559, 3.747, -15.795], [0.01, 2.185, -15.663], [3.112, 2.186, -15.66], [4.667, 0.566, -15.541], [3.099, 5.562, -13.862], [0.025, 5.563, -13.863], [4.666, 7.107, -13.611], [1.56, 7.118, -13.595], [3.186, 8.569, -13.508], [6.146, 8.572, -13.508], [4.666, 3.99, -13.503], [1.559, 3.988, -13.488], [3.191, 2.495, -13.414], [6.138, 2.492, -13.415], [4.673, 0.533, -13.116], [6.208, 8.219, -11.27], [3.109, 8.219, -11.269], [6.205, 2.949, -11.165], [3.112, 2.948, -11.165], [3.16, 0.122, -11.124], [6.149, 0.124, -11.128], [0.003, 4.799, -11.095], [3.1, 4.798, -11.095], [1.552, 7.546, -10.452], [4.659, 7.532, -10.435], [1.552, 5.572, -10.37], [4.658, 5.565, -10.373], [1.549, 0.607, -10.286], [1.552, 2.455, -10.28], [4.658, 2.465, -10.244], [4.656, 0.622, -10.176], [1.552, 8.033, -8.586], [4.658, 8.024, -8.574], [1.552, 4.996, -8.5], [1.552, 3.1, -8.517], [1.551, 9.926, -8.491], [4.658, 5.002, -8.494], [4.658, 3.114, -8.495], [4.658, 9.918, -8.444], [3.102, 5.578, -7.636], [0.002, 5.578, -7.636], [3.101, 7.472, -7.652], [0.003, 7.472, -7.652], [0.007, 0.592, -7.605], [3.096, 0.592, -7.605], [3.103, 2.497, -7.606], [0.002, 2.497, -7.606], [3.103, 0.007, -5.81], [3.105, 8.056, -5.849], [3.106, 4.991, -5.82], [3.105, 3.093, -5.829], [6.215, 0.007, -5.81], [6.212, 8.056, -5.849], [6.212, 4.991, -5.82], [6.213, 3.093, -5.829], [1.553, 7.475, -4.931], [1.553, 5.576, -4.931], [1.553, 2.501, -4.931], [1.553, 0.602, -4.931], [4.659, 7.475, -4.931], [4.659, 5.576, -4.931], [4.659, 2.501, -4.931], [4.659, 0.602, -4.931], [4.659, 0.014, -3.138], [4.659, 8.062, -3.138], [4.659, 4.988, -3.138], [4.659, 3.089, -3.138], [1.553, 0.014, -3.138], [1.553, 8.062, -3.138], [1.553, 4.988, -3.138], [1.553, 3.089, -3.138], [3.106, 7.475, -2.242], [3.106, 5.576, -2.242], [3.106, 2.501, -2.242], [3.106, 0.602, -2.242], [6.212, 7.475, -2.242], [6.212, 5.576, -2.242], [6.212, 2.501, -2.242], [6.212, 0.602, -2.242], [6.212, 0.014, -0.448], [6.212, 8.062, -0.448], [6.212, 4.988, -0.448], [6.212, 3.089, -0.448], [3.106, 0.014, -0.448], [3.106, 8.062, -0.448], [3.106, 4.988, -0.448], [3.106, 3.089, -0.448], [4.659, 7.475, 0.448], [4.659, 5.576, 0.448], [4.659, 2.501, 0.448], [4.659, 0.602, 0.448], [1.553, 7.475, 0.448], [1.553, 5.576, 0.448], [1.553, 2.501, 0.448], [1.553, 0.602, 0.448], [1.553, 0.014, 2.242], [1.553, 8.062, 2.242], [1.553, 4.988, 2.242], [1.553, 3.089, 2.242], [4.659, 0.014, 2.242], [4.659, 8.062, 2.242], [4.659, 4.988, 2.242], [4.659, 3.089, 2.242], [6.212, 7.475, 3.138], [6.212, 5.576, 3.138], [6.212, 2.501, 3.138], [6.212, 0.602, 3.138], [3.106, 7.475, 3.138], [3.106, 5.576, 3.138], [3.106, 2.501, 3.138], [3.106, 0.602, 3.138], [3.106, 0.014, 4.931], [3.106, 8.062, 4.931], [3.106, 4.988, 4.931], [3.106, 3.089, 4.931], [6.212, 0.014, 4.931], [6.212, 8.062, 4.931], [6.212, 4.988, 4.931], [6.212, 3.089, 4.931], [1.553, 7.478, 5.82], [1.552, 5.581, 5.83], [1.55, 2.495, 5.81], [1.552, 0.597, 5.847], [4.66, 7.478, 5.82], [4.66, 5.581, 5.83], [4.663, 2.495, 5.81], [4.659, 0.597, 5.847], [1.551, 4.985, 7.608], [4.662, 4.985, 7.608], [4.669, 3.081, 7.605], [1.546, 3.081, 7.605], [1.55, 9.961, 7.65], [4.664, 9.961, 7.65], [4.663, 8.067, 7.635], [1.551, 8.067, 7.635], [3.107, 2.462, 8.445], [3.106, 5.602, 8.498], [3.108, 7.491, 8.493], [0.002, 2.47, 8.493], [0.0, 5.588, 8.521], [0.002, 7.484, 8.499], [3.106, 0.568, 8.57], [0.0, 0.576, 8.582], [3.109, 3.115, 10.177], [3.107, 4.958, 10.25], [0.001, 4.947, 10.287], [0.004, 3.099, 10.288], [3.109, 8.055, 10.37], [0.003, 8.061, 10.368], [3.107, 0.074, 10.427], [0.002, 0.088, 10.443], [1.552, 7.295, 11.097], [4.665, 7.294, 11.096], [4.603, 2.614, 11.126], [1.617, 2.614, 11.13], [1.56, 5.443, 11.177], [4.652, 5.442, 11.176], [1.556, 0.761, 11.258], [4.657, 0.761, 11.258], [3.086, 3.005, 13.116], [4.578, 4.966, 13.43], [1.623, 4.97, 13.43], [6.204, 6.451, 13.512], [3.099, 6.455, 13.527], [4.579, 1.086, 13.483], [1.624, 1.083, 13.486], [-0.006, 9.576, 13.574], [3.1, 9.564, 13.586], [4.668, 8.026, 13.87], [1.53, 8.025, 13.872], [3.096, 3.035, 15.537], [1.544, 4.664, 15.691], [4.651, 4.662, 15.681], [6.202, 6.226, 15.82], [-0.007, 3.036, 15.789], [3.096, 6.242, 15.839], [1.544, 1.398, 15.706], [4.651, 1.398, 15.703], [-0.007, 9.784, 15.848], [3.098, 9.762, 15.866], [4.661, 7.994, 15.861], [1.538, 7.994, 15.864], [1.559, 4.677, 17.966], [1.562, 1.398, 17.962], [1.542, 7.99, 18.029], [4.633, 4.679, 17.945], [4.633, 1.393, 17.957], [4.654, 7.991, 18.024], [-0.01, 6.323, 18.055], [-0.011, 3.036, 17.945], [-0.005, 9.665, 18.028], [3.098, 6.328, 18.069], [3.099, 3.037, 17.951], [3.093, 9.661, 18.039], [-0.023, 3.054, 20.257], [-0.004, 9.661, 20.235], [-0.028, 6.33, 20.314], [3.114, 3.056, 20.275], [3.095, 9.658, 20.24], [3.118, 6.331, 20.319], [4.65, 4.684, 20.283], [4.649, 1.384, 20.173], [4.654, 7.992, 20.244], [1.547, 4.686, 20.292], [1.546, 1.387, 20.186], [1.541, 7.985, 20.258]]}, "structure_relaxed_in_r2scan": {"lattice_angstrom": [[6.212, 0.0, 0.0], [0.0, 9.947, 0.0], [-0.028, 4.143, 38.219]], "species": ["C", "C", "Nb", "Nb", "C", "C", "Nb", "Nb", "Nb", "C", "C", "Nb", "Nb", "Nb", "C", "C", "Nb", "Nb", "C", "C", "Nb", "Nb", "C", "N", "N", "N", "N", "Al", "Al", "Al", "Al", "Al", "Al", "N", "N", "N", "Al", "Al", "N", "N", "N", "Al", "N", "Al", "Al", "N", "Al", "N", "N", "Al", "Al", "N", "N", "Al", "Al", "Al", "N", "Al", "N", "Al", "N", "Al", "N", "Al", "N", "Al", "N", "Al", "N", "Al", "N", "Al", "N", "Al", "N", "Al", "N", "Al", "N", "Al", "N", "Al", "N", "Al", "N", "Al", "N", "Al", "N", "Al", "N", "Al", "N", "Al", "N", "Al", "N", "Al", "N", "Al", "N", "Al", "N", "Al", "N", "Al", "N", "Al", "N", "Al", "N", "Al", "N", "Al", "N", "Al", "N", "Al", "N", "Al", "N", "Al", "N", "Al", "N", "Al", "N", "Al", "N", "Al", "N", "Al", "N", "Al", "N", "Al", "Al", "N", "N", "Al", "Al", "N", "N", "Al", "N", "Al", "Al", "N", "Al", "N", "N", "N", "Al", "Al", "N", "N", "N", "Al", "Al", "Al", "Al", "Al", "Al", "N", "N", "N", "N", "C", "Nb", "Nb", "C", "C", "Nb", "Nb", "C", "C", "Nb", "Nb", "Nb", "C", "C", "Nb", "Nb", "Nb", "C", "C", "Nb", "Nb", "C", "C", "Nb", "Nb", "Nb", "Nb", "Nb", "Nb", "C", "C", "C", "C", "C", "C", "Nb", "Nb", "Nb", "Nb", "Nb", "Nb", "C", "C", "C", "C", "C", "C"], "cartesian_positions_angstrom": [[3.119, 5.493, -15.842], [0.016, 5.499, -15.842], [4.668, 7.305, -15.873], [1.566, 7.313, -15.846], [6.227, 8.854, -15.713], [3.119, 8.86, -15.693], [4.679, 3.706, -15.831], [1.567, 0.525, -15.754], [1.571, 3.7, -15.802], [0.018, 2.148, -15.658], [3.12, 2.153, -15.657], [4.674, 0.539, -15.566], [3.107, 5.523, -13.858], [0.033, 5.532, -13.858], [4.673, 7.088, -13.617], [1.567, 7.1, -13.605], [3.167, 8.536, -13.496], [6.158, 8.549, -13.497], [4.674, 3.946, -13.553], [1.569, 3.934, -13.537], [3.179, 2.467, -13.438], [6.171, 2.471, -13.44], [4.702, 0.508, -13.175], [6.213, 8.234, -11.262], [3.11, 8.235, -11.258], [6.209, 2.966, -11.156], [3.113, 2.965, -11.154], [3.146, 0.141, -11.138], [6.159, 0.139, -11.136], [0.003, 4.814, -11.115], [3.101, 4.813, -11.114], [1.555, 7.545, -10.465], [4.66, 7.539, -10.452], [1.553, 5.579, -10.359], [4.659, 5.576, -10.364], [1.548, 0.62, -10.277], [1.554, 2.467, -10.283], [4.66, 2.475, -10.26], [4.654, 0.632, -10.191], [1.553, 8.043, -8.579], [4.659, 8.036, -8.569], [1.553, 5.006, -8.513], [1.553, 3.108, -8.503], [1.551, 9.936, -8.508], [4.659, 5.012, -8.509], [4.659, 3.119, -8.489], [4.657, 9.928, -8.466], [3.104, 5.583, -7.629], [0.002, 5.583, -7.629], [3.103, 7.478, -7.659], [0.004, 7.478, -7.659], [0.005, 0.598, -7.604], [3.098, 0.598, -7.604], [3.105, 2.504, -7.611], [0.002, 2.504, -7.611], [3.103, 0.008, -5.82], [3.105, 8.057, -5.844], [3.106, 4.991, -5.829], [3.105, 3.093, -5.822], [6.214, 0.008, -5.82], [6.212, 8.058, -5.844], [6.212, 4.991, -5.829], [6.212, 3.094, -5.822], [1.553, 7.475, -4.931], [1.553, 5.576, -4.931], [1.553, 2.501, -4.931], [1.553, 0.602, -4.931], [4.659, 7.475, -4.931], [4.659, 5.576, -4.931], [4.659, 2.501, -4.931], [4.659, 0.602, -4.931], [4.659, 0.014, -3.138], [4.659, 8.062, -3.138], [4.659, 4.988, -3.138], [4.659, 3.089, -3.138], [1.553, 0.014, -3.138], [1.553, 8.062, -3.138], [1.553, 4.988, -3.138], [1.553, 3.089, -3.138], [3.106, 7.475, -2.242], [3.106, 5.576, -2.242], [3.106, 2.501, -2.242], [3.106, 0.602, -2.242], [6.212, 7.475, -2.242], [6.212, 5.576, -2.242], [6.212, 2.501, -2.242], [6.212, 0.602, -2.242], [6.212, 0.014, -0.448], [6.212, 8.062, -0.448], [6.212, 4.988, -0.448], [6.212, 3.089, -0.448], [3.106, 0.014, -0.448], [3.106, 8.062, -0.448], [3.106, 4.988, -0.448], [3.106, 3.089, -0.448], [4.659, 7.475, 0.448], [4.659, 5.576, 0.448], [4.659, 2.501, 0.448], [4.659, 0.602, 0.448], [1.553, 7.475, 0.448], [1.553, 5.576, 0.448], [1.553, 2.501, 0.448], [1.553, 0.602, 0.448], [1.553, 0.014, 2.242], [1.553, 8.062, 2.242], [1.553, 4.988, 2.242], [1.553, 3.089, 2.242], [4.659, 0.014, 2.242], [4.659, 8.062, 2.242], [4.659, 4.988, 2.242], [4.659, 3.089, 2.242], [6.212, 7.475, 3.138], [6.212, 5.576, 3.138], [6.212, 2.501, 3.138], [6.212, 0.602, 3.138], [3.106, 7.475, 3.138], [3.106, 5.576, 3.138], [3.106, 2.501, 3.138], [3.106, 0.602, 3.138], [3.106, 0.014, 4.931], [3.106, 8.062, 4.931], [3.106, 4.988, 4.931], [3.106, 3.089, 4.931], [6.212, 0.014, 4.931], [6.212, 8.062, 4.931], [6.212, 4.988, 4.931], [6.212, 3.089, 4.931], [1.553, 7.478, 5.829], [1.552, 5.58, 5.822], [1.55, 2.495, 5.82], [1.552, 0.597, 5.843], [4.659, 7.478, 5.83], [4.66, 5.58, 5.823], [4.662, 2.496, 5.821], [4.659, 0.598, 5.843], [1.552, 4.991, 7.612], [4.661, 4.991, 7.613], [4.667, 3.086, 7.604], [1.548, 3.086, 7.604], [1.549, 9.966, 7.658], [4.662, 9.966, 7.658], [4.661, 8.07, 7.628], [1.551, 8.071, 7.628], [3.108, 2.469, 8.466], [3.106, 5.606, 8.491], [3.106, 7.499, 8.51], [0.002, 2.477, 8.507], [0.001, 5.596, 8.504], [0.001, 7.494, 8.513], [3.105, 0.578, 8.567], [-0.0, 0.585, 8.577], [3.111, 3.12, 10.191], [3.106, 4.963, 10.264], [0.002, 4.956, 10.287], [0.006, 3.108, 10.277], [3.107, 8.064, 10.364], [0.001, 8.068, 10.358], [3.104, 0.078, 10.449], [-0.003, 0.085, 10.461], [1.549, 7.303, 11.12], [4.665, 7.3, 11.111], [4.62, 2.628, 11.136], [1.605, 2.627, 11.135], [1.559, 5.454, 11.161], [4.654, 5.453, 11.157], [1.551, 0.775, 11.257], [4.654, 0.775, 11.255], [3.067, 2.998, 13.174], [4.601, 4.949, 13.448], [1.607, 4.932, 13.449], [6.199, 6.411, 13.536], [3.092, 6.42, 13.564], [4.583, 1.077, 13.489], [1.594, 1.071, 13.487], [-0.018, 9.58, 13.61], [3.09, 9.565, 13.61], [4.656, 8.019, 13.859], [1.519, 8.009, 13.859], [3.092, 2.996, 15.57], [1.538, 4.645, 15.677], [4.647, 4.639, 15.657], [6.199, 6.199, 15.79], [-0.011, 3.01, 15.753], [3.095, 6.193, 15.822], [1.536, 1.402, 15.691], [4.645, 1.396, 15.693], [-0.016, 9.813, 15.855], [3.084, 9.789, 15.883], [4.645, 7.976, 15.846], [1.538, 7.973, 15.847], [1.55, 4.67, 17.924], [1.543, 1.406, 17.96], [1.54, 7.917, 18.036], [4.64, 4.677, 17.904], [4.626, 1.413, 17.955], [4.654, 7.934, 18.037], [-0.009, 6.313, 18.018], [-0.015, 3.037, 17.924], [-0.018, 9.636, 18.02], [3.092, 6.309, 18.041], [3.092, 3.038, 17.954], [3.094, 9.646, 18.032], [-0.026, 3.043, 20.269], [-0.012, 9.698, 20.185], [-0.016, 6.294, 20.286], [3.098, 3.032, 20.29], [3.087, 9.676, 20.176], [3.108, 6.29, 20.29], [4.648, 4.667, 20.26], [4.647, 1.38, 20.166], [4.642, 7.981, 20.209], [1.54, 4.665, 20.29], [1.534, 1.374, 20.184], [1.544, 7.988, 20.22]]}}, {"contact_face": "(311)", "contact_strains_percent": [-2.0, -5.4], "area_angstrom2": 61.8, "formula": "C32Al72N72Nb36", "electron_barrier_eV": 2.44, "hole_barrier_eV": 3.17, "interface_energy_J_per_m2": 2.1, "rough_electron_barriers_at_the_semiconductors_upper_and_lower_faces_from_the_field_in_its_middle_eV": [2.32, 2.56], "k_mesh": [4, 4, 1], "largest_force_eV_per_angstrom": 0.036, "relaxation_settled": true, "thickest_mixed_layer_angstrom": 0.0, "contact_atoms": 68, "contact_atoms_over_3.6_angstrom_from_the_semiconductors": 44, "structure_from_the_learned_potential": {"lattice_angstrom": [[6.212, 0.0, 0.0], [0.0, 9.947, 0.0], [-1.556, 5.146, 37.025]], "species": ["Nb", "Nb", "Nb", "Nb", "C", "C", "C", "C", "Nb", "Nb", "Nb", "Nb", "C", "C", "C", "C", "Nb", "Nb", "Nb", "Nb", "Al", "Al", "Al", "Al", "N", "N", "N", "N", "N", "N", "N", "N", "Al", "Al", "Al", "Al", "Al", "Al", "Al", "Al", "N", "N", "N", "N", "N", "N", "N", "N", "Al", "Al", "Al", "Al", "Al", "N", "Al", "N", "Al", "N", "Al", "N", "Al", "N", "Al", "N", "Al", "N", "Al", "N", "Al", "N", "Al", "N", "Al", "N", "Al", "N", "Al", "N", "Al", "N", "Al", "N", "Al", "N", "Al", "N", "Al", "N", "Al", "N", "Al", "N", "Al", "N", "Al", "N", "Al", "N", "Al", "N", "Al", "N", "Al", "N", "Al", "N", "Al", "N", "Al", "N", "Al", "N", "Al", "N", "Al", "N", "Al", "N", "Al", "N", "Al", "N", "Al", "N", "Al", "N", "Al", "N", "Al", "N", "Al", "N", "Al", "Al", "Al", "Al", "N", "N", "N", "N", "N", "N", "N", "N", "Al", "Al", "Al", "Al", "Al", "Al", "Al", "Al", "N", "N", "N", "N", "N", "N", "N", "N", "Al", "Al", "Al", "Al", "Nb", "Nb", "Nb", "Nb", "C", "C", "C", "C", "Nb", "Nb", "Nb", "Nb", "C", "C", "C", "C", "Nb", "Nb", "Nb", "Nb", "C", "C", "C", "C", "Nb", "Nb", "Nb", "Nb", "C", "C", "C", "C", "Nb", "Nb", "Nb", "Nb", "C", "C", "C", "C", "Nb", "Nb", "Nb", "Nb", "C", "C", "C", "C"], "cartesian_positions_angstrom": [[4.663, 2.017, -15.755], [1.558, 2.017, -15.755], [6.215, 6.965, -15.664], [3.109, 6.965, -15.664], [6.214, 3.392, -15.056], [3.109, 3.392, -15.056], [1.557, 8.314, -14.905], [4.663, 8.314, -14.905], [1.555, 4.795, -14.417], [4.661, 4.795, -14.417], [6.217, 9.774, -14.399], [3.111, 9.774, -14.399], [4.663, 1.136, -13.5], [1.557, 1.136, -13.5], [3.108, 5.97, -13.298], [6.214, 5.97, -13.298], [6.215, 2.478, -13.124], [3.109, 2.478, -13.124], [1.556, 7.439, -12.981], [4.662, 7.439, -12.981], [3.106, 5.06, -11.314], [0.0, 5.06, -11.314], [3.105, 9.922, -11.288], [-0.001, 9.922, -11.288], [3.106, 8.027, -11.202], [-0.0, 8.027, -11.202], [6.212, 3.159, -11.167], [3.106, 3.159, -11.167], [4.658, 5.582, -10.372], [1.552, 5.581, -10.372], [4.658, 0.579, -10.366], [1.552, 0.579, -10.366], [1.553, 2.496, -10.303], [4.659, 2.496, -10.303], [1.553, 7.461, -10.213], [4.658, 7.461, -10.213], [1.553, 4.96, -8.526], [4.658, 4.96, -8.526], [4.658, 9.965, -8.518], [1.552, 9.965, -8.518], [4.658, 3.069, -8.531], [1.552, 3.07, -8.531], [4.658, 8.065, -8.49], [1.552, 8.065, -8.49], [3.105, 5.567, -7.65], [-0.001, 5.567, -7.65], [3.105, 0.598, -7.64], [-0.001, 0.598, -7.64], [6.211, 2.492, -7.614], [3.105, 2.492, -7.614], [-0.001, 7.464, -7.589], [3.105, 7.464, -7.589], [3.106, 0.016, -5.82], [3.106, 8.063, -5.83], [3.106, 4.984, -5.822], [3.106, 3.088, -5.841], [6.212, 0.016, -5.82], [6.212, 8.063, -5.83], [6.212, 4.984, -5.822], [6.212, 3.088, -5.841], [1.553, 7.475, -4.931], [1.553, 5.576, -4.931], [1.553, 2.501, -4.931], [1.553, 0.602, -4.931], [4.659, 7.475, -4.931], [4.659, 5.576, -4.931], [4.659, 2.501, -4.931], [4.659, 0.602, -4.931], [4.659, 0.014, -3.138], [4.659, 8.062, -3.138], [4.659, 4.988, -3.138], [4.659, 3.089, -3.138], [1.553, 0.014, -3.138], [1.553, 8.062, -3.138], [1.553, 4.988, -3.138], [1.553, 3.089, -3.138], [3.106, 7.475, -2.242], [3.106, 5.576, -2.242], [3.106, 2.501, -2.242], [3.106, 0.602, -2.242], [6.212, 7.475, -2.242], [6.212, 5.576, -2.242], [6.212, 2.501, -2.242], [6.212, 0.602, -2.242], [6.212, 0.014, -0.448], [6.212, 8.062, -0.448], [6.212, 4.988, -0.448], [6.212, 3.089, -0.448], [3.106, 0.014, -0.448], [3.106, 8.062, -0.448], [3.106, 4.988, -0.448], [3.106, 3.089, -0.448], [4.659, 7.475, 0.448], [4.659, 5.576, 0.448], [4.659, 2.501, 0.448], [4.659, 0.602, 0.448], [1.553, 7.475, 0.448], [1.553, 5.576, 0.448], [1.553, 2.501, 0.448], [1.553, 0.602, 0.448], [1.553, 0.014, 2.242], [1.553, 8.062, 2.242], [1.553, 4.988, 2.242], [1.553, 3.089, 2.242], [4.659, 0.014, 2.242], [4.659, 8.062, 2.242], [4.659, 4.988, 2.242], [4.659, 3.089, 2.242], [6.212, 7.475, 3.138], [6.212, 5.576, 3.138], [6.212, 2.501, 3.138], [6.212, 0.602, 3.138], [3.106, 7.475, 3.138], [3.106, 5.576, 3.138], [3.106, 2.501, 3.138], [3.106, 0.602, 3.138], [3.106, 0.014, 4.931], [3.106, 8.062, 4.931], [3.106, 4.988, 4.931], [3.106, 3.089, 4.931], [6.212, 0.014, 4.931], [6.212, 8.062, 4.931], [6.212, 4.988, 4.931], [6.212, 3.089, 4.931], [1.553, 7.472, 5.816], [1.553, 5.574, 5.838], [1.553, 2.502, 5.822], [1.553, 0.604, 5.835], [4.659, 7.472, 5.816], [4.658, 5.574, 5.838], [4.659, 2.502, 5.822], [4.658, 0.604, 5.835], [4.66, 9.958, 7.599], [1.554, 9.958, 7.599], [1.554, 4.977, 7.608], [4.66, 4.977, 7.608], [4.66, 8.059, 7.636], [1.554, 8.059, 7.636], [1.554, 3.081, 7.652], [4.66, 3.081, 7.652], [3.106, 5.557, 8.514], [6.212, 5.557, 8.514], [6.212, 0.605, 8.511], [3.106, 0.605, 8.511], [3.108, 7.449, 8.5], [0.002, 7.449, 8.5], [0.001, 2.5, 8.529], [3.107, 2.5, 8.529], [0.002, 9.932, 10.242], [3.108, 9.932, 10.242], [6.213, 5.004, 10.292], [3.107, 5.004, 10.292], [3.11, 8.063, 10.328], [0.004, 8.063, 10.328], [6.213, 3.095, 10.392], [3.107, 3.095, 10.392], [1.554, 5.632, 11.136], [4.66, 5.632, 11.136], [1.554, 0.581, 11.192], [4.66, 0.581, 11.192], [1.557, 7.558, 11.247], [4.663, 7.558, 11.247], [1.554, 2.485, 11.284], [4.66, 2.485, 11.284], [3.104, 0.648, 13.033], [6.21, 0.648, 13.033], [1.556, 5.578, 13.195], [4.662, 5.578, 13.195], [1.552, 2.103, 13.431], [4.658, 2.103, 13.431], [3.107, 6.906, 13.556], [0.001, 6.906, 13.556], [4.658, 8.228, 14.398], [1.552, 8.228, 14.398], [3.105, 3.281, 14.478], [6.211, 3.281, 14.478], [3.105, 9.684, 14.955], [6.211, 9.684, 14.955], [1.551, 4.654, 15.155], [4.657, 4.654, 15.155], [1.552, 1.083, 15.736], [4.658, 1.083, 15.736], [3.106, 6.036, 15.81], [6.212, 6.036, 15.81], [6.212, 2.45, 16.465], [3.106, 2.45, 16.465], [1.553, 7.438, 16.439], [4.659, 7.438, 16.439], [4.659, 3.835, 17.166], [1.553, 3.835, 17.166], [6.211, 8.848, 17.056], [3.106, 8.848, 17.056], [1.553, 0.249, 17.813], [4.659, 0.249, 17.813], [3.107, 5.195, 17.897], [6.213, 5.195, 17.897], [6.212, 1.618, 18.548], [3.106, 1.618, 18.548], [1.554, 6.602, 18.533], [4.66, 6.602, 18.533], [3.107, 7.998, 19.18], [6.213, 7.998, 19.18], [4.66, 2.987, 19.28], [1.554, 2.987, 19.28], [1.554, 9.351, 19.93], [4.659, 9.351, 19.93], [3.107, 4.348, 20.014], [6.213, 4.348, 20.014], [4.66, 5.768, 20.61], [1.554, 5.768, 20.61], [6.212, 0.793, 20.627], [3.107, 0.793, 20.627]]}, "structure_relaxed_in_r2scan": {"lattice_angstrom": [[6.212, 0.0, 0.0], [0.0, 9.947, 0.0], [-1.553, 4.912, 36.982]], "species": ["Nb", "Nb", "Nb", "Nb", "C", "C", "C", "C", "Nb", "Nb", "Nb", "Nb", "C", "C", "C", "C", "Nb", "Nb", "Nb", "Nb", "Al", "Al", "Al", "Al", "N", "N", "N", "N", "N", "N", "N", "N", "Al", "Al", "Al", "Al", "Al", "Al", "Al", "Al", "N", "N", "N", "N", "N", "N", "N", "N", "Al", "Al", "Al", "Al", "Al", "N", "Al", "N", "Al", "N", "Al", "N", "Al", "N", "Al", "N", "Al", "N", "Al", "N", "Al", "N", "Al", "N", "Al", "N", "Al", "N", "Al", "N", "Al", "N", "Al", "N", "Al", "N", "Al", "N", "Al", "N", "Al", "N", "Al", "N", "Al", "N", "Al", "N", "Al", "N", "Al", "N", "Al", "N", "Al", "N", "Al", "N", "Al", "N", "Al", "N", "Al", "N", "Al", "N", "Al", "N", "Al", "N", "Al", "N", "Al", "N", "Al", "N", "Al", "N", "Al", "N", "Al", "N", "Al", "N", "Al", "Al", "Al", "Al", "N", "N", "N", "N", "N", "N", "N", "N", "Al", "Al", "Al", "Al", "Al", "Al", "Al", "Al", "N", "N", "N", "N", "N", "N", "N", "N", "Al", "Al", "Al", "Al", "Nb", "Nb", "Nb", "Nb", "C", "C", "C", "C", "Nb", "Nb", "Nb", "Nb", "C", "C", "C", "C", "Nb", "Nb", "Nb", "Nb", "C", "C", "C", "C", "Nb", "Nb", "Nb", "Nb", "C", "C", "C", "C", "Nb", "Nb", "Nb", "Nb", "C", "C", "C", "C", "Nb", "Nb", "Nb", "Nb", "C", "C", "C", "C"], "cartesian_positions_angstrom": [[4.659, 2.121, -15.754], [1.553, 2.121, -15.754], [6.212, 7.125, -15.746], [3.106, 7.125, -15.746], [6.212, 3.518, -15.066], [3.106, 3.518, -15.066], [1.553, 8.428, -14.882], [4.659, 8.428, -14.882], [1.553, 4.95, -14.456], [4.659, 4.95, -14.456], [6.212, 9.88, -14.365], [3.106, 9.88, -14.365], [4.659, 1.326, -13.575], [1.553, 1.326, -13.575], [3.106, 5.974, -13.221], [6.212, 5.974, -13.221], [6.212, 2.617, -13.167], [3.106, 2.617, -13.167], [1.554, 7.517, -12.994], [4.659, 7.517, -12.994], [3.106, 5.081, -11.294], [-0.0, 5.081, -11.294], [3.106, 9.904, -11.312], [-0.0, 9.904, -11.312], [3.106, 8.023, -11.162], [-0.0, 8.023, -11.162], [6.212, 3.179, -11.144], [3.106, 3.179, -11.144], [4.659, 5.594, -10.325], [1.553, 5.594, -10.325], [4.659, 0.6, -10.382], [1.553, 0.6, -10.382], [1.553, 2.517, -10.334], [4.659, 2.517, -10.334], [1.553, 7.462, -10.208], [4.659, 7.462, -10.208], [1.553, 4.969, -8.54], [4.659, 4.969, -8.54], [4.659, 9.984, -8.555], [1.553, 9.984, -8.555], [4.659, 3.077, -8.518], [1.553, 3.077, -8.518], [4.659, 8.084, -8.471], [1.553, 8.084, -8.471], [3.106, 5.575, -7.632], [0.0, 5.575, -7.632], [3.106, 0.605, -7.64], [0.0, 0.605, -7.64], [6.212, 2.501, -7.627], [3.106, 2.501, -7.627], [-0.0, 7.475, -7.595], [3.106, 7.475, -7.595], [3.106, 0.019, -5.839], [3.106, 8.066, -5.816], [3.106, 4.985, -5.834], [3.106, 3.087, -5.829], [6.212, 0.019, -5.839], [6.212, 8.066, -5.816], [6.212, 4.985, -5.834], [6.212, 3.087, -5.829], [1.553, 7.475, -4.931], [1.553, 5.576, -4.931], [1.553, 2.501, -4.931], [1.553, 0.602, -4.931], [4.659, 7.475, -4.931], [4.659, 5.576, -4.931], [4.659, 2.501, -4.931], [4.659, 0.602, -4.931], [4.659, 0.014, -3.138], [4.659, 8.062, -3.138], [4.659, 4.988, -3.138], [4.659, 3.089, -3.138], [1.553, 0.014, -3.138], [1.553, 8.062, -3.138], [1.553, 4.988, -3.138], [1.553, 3.089, -3.138], [3.106, 7.475, -2.242], [3.106, 5.576, -2.242], [3.106, 2.501, -2.242], [3.106, 0.602, -2.242], [6.212, 7.475, -2.242], [6.212, 5.576, -2.242], [6.212, 2.501, -2.242], [6.212, 0.602, -2.242], [6.212, 0.014, -0.448], [6.212, 8.062, -0.448], [6.212, 4.988, -0.448], [6.212, 3.089, -0.448], [3.106, 0.014, -0.448], [3.106, 8.062, -0.448], [3.106, 4.988, -0.448], [3.106, 3.089, -0.448], [4.659, 7.475, 0.448], [4.659, 5.576, 0.448], [4.659, 2.501, 0.448], [4.659, 0.602, 0.448], [1.553, 7.475, 0.448], [1.553, 5.576, 0.448], [1.553, 2.501, 0.448], [1.553, 0.602, 0.448], [1.553, 0.014, 2.242], [1.553, 8.062, 2.242], [1.553, 4.988, 2.242], [1.553, 3.089, 2.242], [4.659, 0.014, 2.242], [4.659, 8.062, 2.242], [4.659, 4.988, 2.242], [4.659, 3.089, 2.242], [6.212, 7.475, 3.138], [6.212, 5.576, 3.138], [6.212, 2.501, 3.138], [6.212, 0.602, 3.138], [3.106, 7.475, 3.138], [3.106, 5.576, 3.138], [3.106, 2.501, 3.138], [3.106, 0.602, 3.138], [3.106, 0.014, 4.931], [3.106, 8.062, 4.931], [3.106, 4.988, 4.931], [3.106, 3.089, 4.931], [6.212, 0.014, 4.931], [6.212, 8.062, 4.931], [6.212, 4.988, 4.931], [6.212, 3.089, 4.931], [1.553, 7.473, 5.83], [1.553, 5.575, 5.825], [1.553, 2.504, 5.837], [1.553, 0.605, 5.824], [4.659, 7.473, 5.83], [4.659, 5.575, 5.825], [4.659, 2.504, 5.837], [4.659, 0.605, 5.824], [4.659, 9.966, 7.608], [1.553, 9.966, 7.608], [1.553, 4.986, 7.617], [4.659, 4.986, 7.617], [4.659, 8.065, 7.629], [1.553, 8.065, 7.629], [1.553, 3.089, 7.643], [4.659, 3.089, 7.643], [3.106, 5.567, 8.499], [6.212, 5.567, 8.499], [6.212, 0.618, 8.496], [3.106, 0.618, 8.496], [3.106, 7.456, 8.521], [-0.0, 7.456, 8.521], [-0.0, 2.516, 8.552], [3.106, 2.516, 8.552], [-0.0, 9.95, 10.251], [3.106, 9.95, 10.251], [6.212, 5.01, 10.313], [3.106, 5.01, 10.313], [3.106, 8.083, 10.316], [-0.0, 8.083, 10.316], [6.212, 3.107, 10.379], [3.106, 3.107, 10.379], [1.553, 5.651, 11.099], [4.659, 5.651, 11.099], [1.553, 0.595, 11.169], [4.659, 0.595, 11.169], [1.553, 7.562, 11.241], [4.659, 7.562, 11.241], [1.553, 2.505, 11.298], [4.659, 2.505, 11.298], [3.106, 0.65, 13.045], [6.212, 0.65, 13.045], [1.553, 5.556, 13.204], [4.659, 5.556, 13.204], [1.553, 2.115, 13.403], [4.659, 2.115, 13.403], [3.106, 6.873, 13.576], [-0.0, 6.873, 13.576], [4.659, 8.218, 14.401], [1.553, 8.218, 14.401], [3.106, 3.253, 14.452], [6.212, 3.253, 14.452], [3.106, 9.668, 14.93], [6.212, 9.668, 14.93], [1.553, 4.651, 15.127], [4.659, 4.651, 15.127], [1.553, 1.068, 15.714], [4.659, 1.068, 15.714], [3.106, 6.048, 15.791], [6.212, 6.048, 15.791], [6.212, 2.427, 16.452], [3.106, 2.427, 16.452], [1.553, 7.422, 16.428], [4.659, 7.422, 16.428], [4.659, 3.807, 17.128], [1.553, 3.807, 17.128], [6.212, 8.807, 17.036], [3.106, 8.807, 17.036], [1.553, 0.218, 17.768], [4.659, 0.218, 17.768], [3.106, 5.151, 17.858], [6.212, 5.151, 17.858], [6.212, 1.557, 18.534], [3.106, 1.557, 18.534], [1.553, 6.554, 18.496], [4.659, 6.554, 18.496], [3.106, 7.933, 19.154], [6.212, 7.933, 19.154], [4.659, 2.935, 19.232], [1.553, 2.935, 19.232], [1.553, 9.268, 19.887], [4.659, 9.268, 19.887], [3.106, 4.295, 19.967], [6.212, 4.295, 19.967], [4.659, 5.668, 20.58], [1.553, 5.668, 20.58], [6.212, 0.706, 20.556], [3.106, 0.706, 20.556]]}}], "notes_on_the_results": {"notes": ["the search could add or remove atoms at the chemical potentials given, as if from a reservoir, and the interface energy includes what that gained; had the two crystals been their only source, with pure elements left over, the same cells would give 2.67 J/m², or less if those elements reacted in turn"]}, "run_times": ["structure search with the learned potential PET-MAD, 2 runs (212 to 214 atoms): 556 to 679 s each on 16 vCPUs (Intel Xeon).", "r²SCAN relaxation in our DFT code, 2 runs (212 to 214 atoms): 294 to 421 s each on 16 vCPUs (Intel Xeon).", "r²SCAN single point in our DFT code (214 atoms): 849 s on 16 vCPUs (Intel Xeon).", "r²SCAN single point in our DFT code (212 atoms): 146 s on 16 vCPUs (Intel Xeon)."]}